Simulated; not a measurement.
{"formula": "Sr3Ga3TaSi2O14", "space_group": "P321", "property": "permittivity and refractive index", "units": {}, "notes": ["The starting structure is a measured one from the Crystallography Open Database, with 23 atoms in the primitive cell.", "A method without structure_from relaxed the crystal itself. Its time sums all of its runs on this crystal, with any search of magnetic orders. A method with structure_from starts from that ground state, whose runs its time leaves out, and so does one with relaxed_again_from, which then relaxes the crystal by its own method. Runs on elements and free atoms, which many crystals share, are mostly left out too. Machines differ, so like runs' times can differ severalfold. K-points are counted before symmetry."], "notes_on_several_methods": [{"methods": ["B3LYP", "HSE06", "HSE06+D3", "HSEsol", "PBE0", "r²SCAN0", "r²SCANh"], "note": "The force constants come from a coarser k-mesh than usual, and are corrected by the change that r²SCAN shows between the two."}, {"methods": ["B3LYP", "HSE06", "HSE06+D3", "HSEsol", "PBE0", "r²SCAN0", "r²SCANh"], "note": "Those differ slightly, which adds to the error of any difference between the runs, and can by itself fail a check."}], "caution": "Some of these results are doubtful; see the notes after them.", "calculated": {"the local density approximation": [{"method": "LDA", "program": "our DFT code", "structure_from": "LDA", "calculation": "the dielectric response", "qualified_as": {"refractive index": "of the electrons alone, at long wavelengths", "birefringence": "of the electrons alone, at long wavelengths; in size"}, "values": {"static permittivity": 15.4, "electronic permittivity": 3.5, "refractive index": 1.87, "birefringence": 0.0708}, "details": {"static permittivity": "a mean over directions, with 11.9 along a and 22.3 along c of the calculated P321 cell", "electronic permittivity": "a mean over directions, with 3.41 along a and 3.68 along c of the calculated P321 cell", "refractive index": "a mean over directions, with 1.85 along a and 1.92 along c of the calculated P321 cell"}, "vCPU_hours": 0.15, "longest_run": "Our DFT code, LDA DFPT Γ-point phonons, permittivity and Born charges with their ground state (23 atoms, 36 k-points, 36-point k-mesh for the density and further k-points of its own for the field's response): 33 s on 16 vCPUs (AMD EPYC)"}], "GGAs": [{"method": "BLYP", "program": "our DFT code", "structure_from": "BLYP", "calculation": "the dielectric response", "qualified_as": {"refractive index": "of the electrons alone, at long wavelengths", "birefringence": "of the electrons alone, at long wavelengths; in size"}, "values": {"static permittivity": 15.0, "electronic permittivity": 3.37, "refractive index": 1.84, "birefringence": 0.0685}, "details": {"static permittivity": "a mean over directions, with 13.5 along a and 18 along c of the calculated P321 cell", "electronic permittivity": "a mean over directions, with 3.29 along a and 3.54 along c of the calculated P321 cell", "refractive index": "a mean over directions, with 1.81 along a and 1.88 along c of the calculated P321 cell"}, "vCPU_hours": 0.21, "longest_run": "Our DFT code, BLYP DFPT Γ-point phonons, permittivity and Born charges with their ground state (23 atoms, 36 k-points, 36-point k-mesh for the density and further k-points of its own for the field's response): 48 s on 16 vCPUs (AMD EPYC)"}, {"method": "PBE", "program": "our DFT code", "structure_from": "PBE", "calculation": "the dielectric response", "qualified_as": {"refractive index": "of the electrons alone, at long wavelengths", "birefringence": "of the electrons alone, at long wavelengths; in size"}, "values": {"static permittivity": 15.2, "electronic permittivity": 3.44, "refractive index": 1.85, "birefringence": 0.0684}, "details": {"static permittivity": "a mean over directions, with 13.2 along a and 19.2 along c of the calculated P321 cell", "electronic permittivity": "a mean over directions, with 3.35 along a and 3.61 along c of the calculated P321 cell", "refractive index": "a mean over directions, with 1.83 along a and 1.9 along c of the calculated P321 cell"}, "vCPU_hours": 1.5, "longest_run": "Our DFT code, PBE DFPT Γ-point phonons, permittivity and Born charges with their ground state (23 atoms, 36 k-points, 6×6×6 k-mesh for the field's response in a reduced basis): 5.5 min on 16 vCPUs (Intel Xeon)"}, {"method": "PBEsol", "program": "our DFT code", "structure_from": "PBEsol", "calculation": "the dielectric response", "qualified_as": {"refractive index": "of the electrons alone, at long wavelengths", "birefringence": "of the electrons alone, at long wavelengths; in size"}, "values": {"static permittivity": 15.6, "electronic permittivity": 3.49, "refractive index": 1.87, "birefringence": 0.0702}, "details": {"static permittivity": "a mean over directions, with 12.6 along a and 21.6 along c of the calculated P321 cell", "electronic permittivity": "a mean over directions, with 3.41 along a and 3.67 along c of the calculated P321 cell", "refractive index": "a mean over directions, with 1.85 along a and 1.92 along c of the calculated P321 cell"}, "vCPU_hours": 0.16, "longest_run": "Our DFT code, PBEsol DFPT Γ-point phonons, permittivity and Born charges with their ground state (23 atoms, 36 k-points, 36-point k-mesh for the density and further k-points of its own for the field's response): 35 s on 16 vCPUs (AMD EPYC)"}, {"method": "revPBE", "program": "our DFT code", "structure_from": "revPBE", "calculation": "the dielectric response", "qualified_as": {"refractive index": "of the electrons alone, at long wavelengths", "birefringence": "of the electrons alone, at long wavelengths; in size"}, "values": {"static permittivity": 15.5, "electronic permittivity": 3.4, "refractive index": 1.84, "birefringence": 0.0668}, "details": {"static permittivity": "a mean over directions, with 14 along a and 18.5 along c of the calculated P321 cell", "electronic permittivity": "a mean over directions, with 3.32 along a and 3.56 along c of the calculated P321 cell", "refractive index": "a mean over directions, with 1.82 along a and 1.89 along c of the calculated P321 cell"}, "vCPU_hours": 0.17, "longest_run": "Our DFT code, revPBE DFPT Γ-point phonons, permittivity and Born charges with their ground state (23 atoms, 36 k-points, 36-point k-mesh for the density and further k-points of its own for the field's response): 38 s on 16 vCPUs (AMD EPYC)"}, {"method": "RPBE", "program": "our DFT code", "structure_from": "RPBE", "calculation": "the dielectric response", "qualified_as": {"refractive index": "of the electrons alone, at long wavelengths", "birefringence": "of the electrons alone, at long wavelengths; in size"}, "values": {"static permittivity": 15.6, "electronic permittivity": 3.39, "refractive index": 1.84, "birefringence": 0.0665}, "details": {"static permittivity": "a mean over directions, with 14.3 along a and 18.2 along c of the calculated P321 cell", "electronic permittivity": "a mean over directions, with 3.3 along a and 3.55 along c of the calculated P321 cell", "refractive index": "a mean over directions, with 1.82 along a and 1.88 along c of the calculated P321 cell"}, "vCPU_hours": 0.17, "longest_run": "Our DFT code, RPBE DFPT Γ-point phonons, permittivity and Born charges with their ground state (23 atoms, 36 k-points, 36-point k-mesh for the density and further k-points of its own for the field's response): 38 s on 16 vCPUs (AMD EPYC)"}], "GGAs with dispersion forces": [{"method": "PBE+D3", "program": "our DFT code", "structure_from": "PBE+D3", "calculation": "the dielectric response", "qualified_as": {"refractive index": "of the electrons alone, at long wavelengths", "birefringence": "of the electrons alone, at long wavelengths; in size"}, "values": {"static permittivity": 15.3, "electronic permittivity": 3.45, "refractive index": 1.86, "birefringence": 0.0702}, "details": {"static permittivity": "a mean over directions, with 12.4 along a and 21.1 along c of the calculated P321 cell", "electronic permittivity": "a mean over directions, with 3.36 along a and 3.62 along c of the calculated P321 cell", "refractive index": "a mean over directions, with 1.83 along a and 1.9 along c of the calculated P321 cell"}, "vCPU_hours": 1.3, "longest_run": "Our DFT code, PBE+D3 DFPT Γ-point phonons, permittivity and Born charges with their ground state (23 atoms, 36 k-points, 6×6×6 k-mesh for the field's response in a reduced basis): 4.8 min on 16 vCPUs (AMD EPYC)"}, {"method": "revPBE+D3", "program": "our DFT code", "structure_from": "revPBE+D3", "calculation": "the dielectric response", "qualified_as": {"refractive index": "of the electrons alone, at long wavelengths", "birefringence": "of the electrons alone, at long wavelengths; in size"}, "values": {"static permittivity": 15.7, "electronic permittivity": 3.42, "refractive index": 1.85, "birefringence": 0.0707}, "details": {"static permittivity": "a mean over directions, with 12.4 along a and 22.1 along c of the calculated P321 cell", "electronic permittivity": "a mean over directions, with 3.33 along a and 3.6 along c of the calculated P321 cell", "refractive index": "a mean over directions, with 1.83 along a and 1.9 along c of the calculated P321 cell"}, "vCPU_hours": 0.14, "longest_run": "Our DFT code, revPBE+D3 DFPT Γ-point phonons, permittivity and Born charges with their ground state (23 atoms, 36 k-points, 36-point k-mesh for the density and further k-points of its own for the field's response): 31 s on 16 vCPUs (AMD EPYC)"}], "meta-GGAs": [{"method": "r²SCAN", "program": "our DFT code", "structure_from": "r²SCAN", "calculation": "the dielectric response", "qualified_as": {"refractive index": "of the electrons alone, at long wavelengths", "birefringence": "of the electrons alone, at long wavelengths; in size"}, "values": {"static permittivity": 13.5, "electronic permittivity": 3.23, "refractive index": 1.8, "birefringence": 0.0588}, "details": {"static permittivity": "a mean over directions, with 11.5 along a and 17.7 along c of the calculated P321 cell", "electronic permittivity": "a mean over directions, with 3.15 along a and 3.37 along c of the calculated P321 cell", "refractive index": "a mean over directions, with 1.78 along a and 1.83 along c of the calculated P321 cell"}, "vCPU_hours": 0.19, "longest_run": "Our DFT code, r²SCAN DFPT Γ-point phonons, permittivity and Born charges with their ground state (23 atoms, 36 k-points, further k-points of its own for the field's response): 43 s on 16 vCPUs (AMD EPYC)"}, {"method": "r²SCAN", "program": "VASP 6.6.1", "structure_from": "r²SCAN", "calculation": "the dielectric response", "qualified_as": {"refractive index": "of the electrons alone, at long wavelengths", "birefringence": "of the electrons alone, at long wavelengths; in size"}, "notes": ["VASP calculated the response to a field from finite fields, and the vibrations at Γ from displacements in r²SCAN, for the crystal as our DFT code relaxed it."], "values": {"static permittivity": 13.8, "electronic permittivity": 3.22, "refractive index": 1.79, "birefringence": 0.058}, "details": {"static permittivity": "a mean over directions, with 11.5 along a and 18.5 along c of the calculated P321 cell", "electronic permittivity": "a mean over directions, with 3.15 along a and 3.36 along c of the calculated P321 cell", "refractive index": "a mean over directions, with 1.77 along a and 1.83 along c of the calculated P321 cell"}}, {"method": "r²SCAN", "program": "our DFT code", "structure_from": "r²SCAN+rVV10", "calculation": "the dielectric response", "qualified_as": {"refractive index": "of the electrons alone, at long wavelengths", "birefringence": "of the electrons alone, at long wavelengths; in size"}, "values": {"electronic permittivity": 3.24, "refractive index": 1.8, "birefringence": 0.0603}, "details": {"electronic permittivity": "a mean over directions, with 3.16 along a and 3.38 along c of the calculated P321 cell", "refractive index": "a mean over directions, with 1.78 along a and 1.84 along c of the calculated P321 cell"}, "vCPU_hours": 0.47, "longest_run": "Our DFT code, r²SCAN+rVV10 finite-difference Γ-point phonons with their ground state (23 atoms, 36 k-points): 93 s on 16 vCPUs (AMD EPYC)", "time_is_shared_with": ["r²SCAN+rVV10"]}, {"method": "r²SCAN", "program": "our DFT code", "structure_from": "r²SCAN+D4", "calculation": "the dielectric response", "qualified_as": {"refractive index": "of the electrons alone, at long wavelengths", "birefringence": "of the electrons alone, at long wavelengths; in size"}, "values": {"electronic permittivity": 3.23, "refractive index": 1.8, "birefringence": 0.0595}, "details": {"electronic permittivity": "a mean over directions, with 3.16 along a and 3.37 along c of the calculated P321 cell", "refractive index": "a mean over directions, with 1.78 along a and 1.84 along c of the calculated P321 cell"}, "vCPU_hours": 0.37, "longest_run": "Our DFT code, r²SCAN+D4 finite-difference Γ-point phonons with their ground state (23 atoms, 36 k-points): 69 s on 16 vCPUs (AMD EPYC)", "time_is_shared_with": ["r²SCAN+D4"]}, {"method": "r²SCAN+D3", "program": "our DFT code", "structure_from": "r²SCAN+D3", "calculation": "the dielectric response", "qualified_as": {"refractive index": "of the electrons alone, at long wavelengths", "birefringence": "of the electrons alone, at long wavelengths; in size"}, "values": {"static permittivity": 13.7, "electronic permittivity": 3.23, "refractive index": 1.8, "birefringence": 0.0597}, "details": {"static permittivity": "a mean over directions, with 11.3 along a and 18.5 along c of the calculated P321 cell", "electronic permittivity": "a mean over directions, with 3.16 along a and 3.38 along c of the calculated P321 cell", "refractive index": "a mean over directions, with 1.78 along a and 1.84 along c of the calculated P321 cell"}, "vCPU_hours": 0.18, "longest_run": "Our DFT code, r²SCAN+D3 DFPT Γ-point phonons, permittivity and Born charges with their ground state (23 atoms, 36 k-points, 36-point k-mesh for the density and further k-points of its own for the field's response): 40 s on 16 vCPUs (AMD EPYC)"}, {"method": "r²SCAN+D4", "program": "our DFT code", "structure_from": "r²SCAN+D4", "calculation": "the dielectric response", "values": {"static permittivity": 13.7}, "details": {"static permittivity": "a mean over directions, with 11.3 along a and 18.4 along c of the calculated P321 cell"}, "vCPU_hours": 0.37, "longest_run": "Our DFT code, r²SCAN+D4 finite-difference Γ-point phonons with their ground state (23 atoms, 36 k-points): 69 s on 16 vCPUs (AMD EPYC)", "time_is_shared_with": ["r²SCAN"]}, {"method": "r²SCAN+rVV10", "program": "our DFT code", "structure_from": "r²SCAN+rVV10", "calculation": "the dielectric response", "values": {"static permittivity": 13.8}, "details": {"static permittivity": "a mean over directions, with 11.2 along a and 18.9 along c of the calculated P321 cell"}, "vCPU_hours": 0.47, "longest_run": "Our DFT code, r²SCAN+rVV10 finite-difference Γ-point phonons with their ground state (23 atoms, 36 k-points): 93 s on 16 vCPUs (AMD EPYC)", "time_is_shared_with": ["r²SCAN"]}], "hybrid functionals": [{"method": "B3LYP", "program": "our DFT code", "structure_from": "B3LYP", "calculation": "the dielectric response", "qualified_as": {"refractive index": "of the electrons alone, at long wavelengths", "birefringence": "of the electrons alone, at long wavelengths; in size"}, "caution": "Some of these results are doubtful; see the notes after them.", "values": {"static permittivity": 13.4, "electronic permittivity": 3.08, "refractive index": 1.76, "birefringence": 0.0511}, "details": {"static permittivity": "a mean over directions, with 12.1 along a and 16 along c of the calculated P321 cell", "electronic permittivity": "a mean over directions, with 3.02 along a and 3.2 along c of the calculated P321 cell", "refractive index": "a mean over directions, with 1.74 along a and 1.79 along c of the calculated P321 cell"}, "vCPU_hours": 5.9, "longest_run": "Our DFT code, B3LYP DFPT Γ-point phonons with their ground state (23 atoms, 16 k-points): 18 min on 16 vCPUs (AMD EPYC)"}, {"method": "HSE06", "program": "our DFT code", "structure_from": "HSE06", "calculation": "the dielectric response", "qualified_as": {"refractive index": "of the electrons alone, at long wavelengths", "birefringence": "of the electrons alone, at long wavelengths; in size"}, "caution": "Some of these results are doubtful; see the notes after them.", "values": {"static permittivity": 13.4, "electronic permittivity": 3.09, "refractive index": 1.76, "birefringence": 0.0491}, "details": {"static permittivity": "a mean over directions, with 11.8 along a and 16.5 along c of the calculated P321 cell", "electronic permittivity": "a mean over directions, with 3.04 along a and 3.21 along c of the calculated P321 cell", "refractive index": "a mean over directions, with 1.74 along a and 1.79 along c of the calculated P321 cell"}, "vCPU_hours": 4.1, "longest_run": "Our DFT code, HSE06 DFPT Γ-point phonons with their ground state (23 atoms, 16 k-points): 10 min on 16 vCPUs (AMD EPYC)"}, {"method": "HSE06+D3", "program": "our DFT code", "structure_from": "HSE06+D3", "calculation": "the dielectric response", "qualified_as": {"refractive index": "of the electrons alone, at long wavelengths", "birefringence": "of the electrons alone, at long wavelengths; in size"}, "caution": "Some of these results are doubtful; see the notes after them.", "values": {"static permittivity": 13.6, "electronic permittivity": 3.12, "refractive index": 1.77, "birefringence": 0.0517}, "details": {"static permittivity": "a mean over directions, with 11.2 along a and 18.5 along c of the calculated P321 cell", "electronic permittivity": "a mean over directions, with 3.05 along a and 3.24 along c of the calculated P321 cell", "refractive index": "a mean over directions, with 1.75 along a and 1.8 along c of the calculated P321 cell"}, "vCPU_hours": 4.7, "longest_run": "Our DFT code, HSE06+D3 DFPT Γ-point phonons with their ground state (23 atoms, 16 k-points): 13 min on 16 vCPUs (AMD EPYC)"}, {"method": "HSEsol", "program": "our DFT code", "structure_from": "HSEsol", "calculation": "the dielectric response", "qualified_as": {"refractive index": "of the electrons alone, at long wavelengths", "birefringence": "of the electrons alone, at long wavelengths; in size"}, "caution": "Some of these results are doubtful; see the notes after them.", "values": {"static permittivity": 13.6, "electronic permittivity": 3.14, "refractive index": 1.77, "birefringence": 0.0506}, "details": {"static permittivity": "a mean over directions, with 11.4 along a and 17.8 along c of the calculated P321 cell", "electronic permittivity": "a mean over directions, with 3.08 along a and 3.26 along c of the calculated P321 cell", "refractive index": "a mean over directions, with 1.75 along a and 1.8 along c of the calculated P321 cell"}, "vCPU_hours": 11, "longest_run": "Our DFT code, HSEsol DFPT Γ-point phonons with their ground state (23 atoms, 16 k-points): 35 min on 16 vCPUs (AMD EPYC)"}, {"method": "PBE0", "program": "our DFT code", "structure_from": "PBE0", "calculation": "the dielectric response", "qualified_as": {"refractive index": "of the electrons alone, at long wavelengths", "birefringence": "of the electrons alone, at long wavelengths; in size"}, "caution": "Some of these results are doubtful; see the notes after them.", "values": {"static permittivity": 13.4, "electronic permittivity": 3.09, "refractive index": 1.76, "birefringence": 0.0488}, "details": {"static permittivity": "a mean over directions, with 11.7 along a and 16.6 along c of the calculated P321 cell", "electronic permittivity": "a mean over directions, with 3.03 along a and 3.2 along c of the calculated P321 cell", "refractive index": "a mean over directions, with 1.74 along a and 1.79 along c of the calculated P321 cell"}, "vCPU_hours": 6.4, "longest_run": "Our DFT code, PBE0 DFPT Γ-point phonons with their ground state (23 atoms, 16 k-points): 20 min on 16 vCPUs (AMD EPYC)"}, {"method": "r²SCAN0", "program": "our DFT code", "structure_from": "r²SCAN0", "calculation": "the dielectric response", "qualified_as": {"refractive index": "of the electrons alone, at long wavelengths", "birefringence": "of the electrons alone, at long wavelengths; in size"}, "caution": "Some of these results are doubtful; see the notes after them.", "values": {"static permittivity": 12.6, "electronic permittivity": 3.0, "refractive index": 1.73, "birefringence": 0.0458}, "details": {"static permittivity": "a mean over directions, with 10.8 along a and 16.1 along c of the calculated P321 cell", "electronic permittivity": "a mean over directions, with 2.95 along a and 3.11 along c of the calculated P321 cell", "refractive index": "a mean over directions, with 1.72 along a and 1.76 along c of the calculated P321 cell"}, "vCPU_hours": 6.0, "longest_run": "Our DFT code, r²SCAN0 DFPT Γ-point phonons with their ground state (23 atoms, 16 k-points): 19 min on 16 vCPUs (AMD EPYC)"}, {"method": "r²SCANh", "program": "our DFT code", "structure_from": "r²SCANh", "calculation": "the dielectric response", "qualified_as": {"refractive index": "of the electrons alone, at long wavelengths", "birefringence": "of the electrons alone, at long wavelengths; in size"}, "caution": "Some of these results are doubtful; see the notes after them.", "values": {"static permittivity": 13.1, "electronic permittivity": 3.12, "refractive index": 1.77, "birefringence": 0.0525}, "details": {"static permittivity": "a mean over directions, with 11.2 along a and 17 along c of the calculated P321 cell", "electronic permittivity": "a mean over directions, with 3.06 along a and 3.25 along c of the calculated P321 cell", "refractive index": "a mean over directions, with 1.75 along a and 1.8 along c of the calculated P321 cell"}, "vCPU_hours": 6.2, "longest_run": "Our DFT code, r²SCANh DFPT Γ-point phonons with their ground state (23 atoms, 16 k-points): 19 min on 16 vCPUs (AMD EPYC)"}]}, "notes_on_the_results": {"notes_on_several_methods": [{"methods": ["B3LYP", "HSE06", "HSE06+D3", "HSEsol", "PBE0", "r²SCAN0", "r²SCANh"], "note": "The field's k-mesh was a little too coarse. So the response is corrected by two thirds of the change that r²SCAN shows from that mesh to a converged one, since HSE06's electronic permittivity changed by about that share in our tests."}]}}